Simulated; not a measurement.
{"formula": "Cu2CdGeTe2S2", "space_group": "Fmm2", "property": "orbital make-up of the electronic states", "method": {"name": "r²SCAN, with Löwdin's projections of the states", "program": "our DFT code", "known_error": "In our tests on 61 crystals, our DFT code and VASP agreed within 0.05 eV on a centre and 1 point on a share nine times in ten, but another choice of orbitals often changes a share by 10 to 60% of itself, and typically moves a centre by 0.1 eV, or by 0.3 for an early metal's d and 0.7 for a metal's p."}, "notes": ["Our DFT code projects the states on free atoms' orbitals, made orthogonal by Löwdin's method, and our own script averages over energy, so counts and shares are approximate.", "A shell's centre is the mean energy of the middle 80% of its filled states, over all its element's atoms, and its marks are the means around their 10% and 90% points. Its count includes its share of the bonds, so a formally empty shell has one too.", "In our tests against measurement (in arXiv:1505.05245 and arXiv:2007.11150), r²SCAN put the d states of Zn and Cd 1.6 to 3.2 eV too high.", "Energies are from the valence-band top, and states are counted down to −12 eV, or −17 for Cd 4d, Ge 4s, Ge 4p, Te 5s, Te 5p and S 3p. A shell may have gaps between its marks, so its centre is a mean and needn't be a level. Weight in a distant band can pull a mark far out, and the centre too.", "The shares of the highest filled and the lowest empty state are means over any states that are degenerate with them. Those within 0.3 eV can differ, since a flatter band nearby can outweigh that state.", "The rest of the states lies in shells that aren't named, such as most elements' outer s, or in no orbital, as between the atoms. At the lowest empty state it is so large that the named shells are a poor description. Most metals' empty p shells aren't projected on, so their neighbours' counts and shares take in part of that weight.", "These states are calculated without spin–orbit coupling, which would split Te 5p.", "The remaining notes are on the crystal's structure and ground state.", "r²SCAN puts Cu's and Ag's filled d levels too high, so such a compound's gap is typically 0.6 to 1.1 eV too narrow, and can close."], "structure": {"cell": {"a": 8.24, "b": 8.286, "c": 11.227}, "sites": [["Cu", "8b", 0.25, 0.25, 0], ["Cd", "4a", 0, 0, 0.2054], ["Ge", "4a", 0, 0, 0.716], ["Te", "8c", 0, 0.2394, 0.8628], ["S", "8d", 0.2224, 0, 0.5915]], "relaxed_in": "r²SCAN", "starting_structure": "a calculated one from the Open Quantum Materials Database"}, "values": {"filled_shells": {"Cu 3d": {"electrons_per_atom": 9.8, "centre_eV": -2.21, "lower_mark_eV": -3.7, "upper_mark_eV": -1.1}, "Cd 4d": {"electrons_per_atom": 10.0, "centre_eV": -9.19, "lower_mark_eV": -9.4, "upper_mark_eV": -8.9}, "Ge 4s": {"electrons_per_atom": 1.4, "centre_eV": -10.2, "lower_mark_eV": -14.8, "upper_mark_eV": -5.5}, "Ge 4p": {"electrons_per_atom": 2.3, "centre_eV": null, "lower_mark_eV": null, "upper_mark_eV": -2.1}, "Te 5s": {"electrons_per_atom": 1.8, "centre_eV": -11.69, "lower_mark_eV": -12.5, "upper_mark_eV": -6.6}, "Te 5p": {"electrons_per_atom": 4.6, "centre_eV": -3.16, "lower_mark_eV": -5.9, "upper_mark_eV": -0.7}, "S 3p": {"electrons_per_atom": 4.8, "centre_eV": -4.21, "lower_mark_eV": -6.6, "upper_mark_eV": -1.3}}, "shares_within_0.3_eV_of_the_valence_band_top_percent": {"Te 5p": 56, "Cu 3d": 31, "S 3p": 8, "Ge 4p": 1, "the rest": 3}, "shares_within_0.3_eV_of_the_conduction_band_bottom_percent": {"Te 5p": 25, "Ge 4s": 16, "S 3p": 12, "Cu 3d": 9, "Ge 4p": 3, "Te 5s": 1, "the rest": 33}, "shares_of_the_highest_filled_state_percent": {"Te 5p": 56, "Cu 3d": 29, "S 3p": 12, "Ge 4p": 1, "the rest": 2}, "shares_of_the_lowest_empty_state_percent": {"Te 5p": 19, "Ge 4s": 12, "Cu 3d": 12, "Te 5s": 5, "S 3p": 4, "Ge 4p": 4, "the rest": 44}}, "ground_state": {"method": "r²SCAN", "program": "our DFT code", "energy_above_hull_meV_per_atom": 64, "magnetic_order": "none"}, "notes_on_the_results": {"notes": ["Part of Ge 4p lies far down, among the s bands, which pull its lower mark down to −13.2 eV, and can pull its centre too, which comes out at −6.02 eV, so neither is given as a value."]}, "run_times": {"this_property": ["Our DFT code, r²SCAN single point with density of states (8 atoms, 6×6×6 k-mesh, 11×11×11 k-mesh for the density of states): 30 s on 16 vCPUs (AMD EPYC)."]}}